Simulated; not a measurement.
{"formula": "Mg3CdO4", "space_group": "Cmmm", "property": "Bader charges", "method": {"name": "r²SCAN, with Bader's analysis of the density", "program": "our DFT code", "known_error": "In our tests on over 100 crystals, our DFT code's and VASP's mean charges of an element differed by 0.01 e in the median, and by about 0.3 e at most, in perchlorates, where our DFT code's match a calculation with all the electrons."}, "notes": ["Sites are numbered by element in the order of the structure's list, and are given only where an element's atoms differ by 0.05 e or more.", "A Bader charge is not an oxidation state: in a salt it's usually smaller, and in an alloy it also counts how the atoms share the space.", "Our own script averages the atoms' charges, and gives any maximum of the density on a bond between two like atoms of a non-metal or metalloid to those atoms.", "The remaining notes are on the crystal's structure and ground state.", "The gap in r²SCAN is typically 20 to 30% too narrow, by our tests."], "structure": {"cell": {"a": 6.186, "b": 8.719, "c": 3.07}, "sites": [["Mg", "2a", 0, 0, 0], ["Mg", "4f", 0.25, 0.25, 0.5], ["Cd", "2b", 0.5, 0, 0], ["O", "4h", 0.2282, 0, 0.5], ["O", "4i", 0, 0.2402, 0]], "relaxed_in": "r²SCAN", "starting_structure": "a calculated one from the Alexandria database"}, "values": {"mean_charges_e": {"Mg": 1.75, "Cd": 1.21, "O": -1.61}, "charges_of_unlike_sites_e": {"O1": -1.57, "O2": -1.65}, "mean_basin_volumes_Å3": {"Mg": 4.7, "Cd": 12.8, "O": 14.0}}, "ground_state": {"method": "r²SCAN", "program": "our DFT code", "energy_above_hull_meV_per_atom": 77, "magnetic_order": "none"}, "run_times": {"this_property": ["Our DFT code, r²SCAN single point with Bader charges (8 atoms, 432 k-points): 9 s on 4 vCPUs (AMD EPYC)."]}}